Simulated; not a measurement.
{"formula": "Fe2PdP", "space_group": "Cmcm", "property": "relaxed structure and formation energy", "method": {"name": "r²SCAN", "program": "dft", "known_error": "On magnetic metals in our tests, it missed measured formation enthalpies by 0.08 eV per atom and volumes by 2% on average. Its competing phases and elements may have used any of our builds. Put on one zero, their energies agreed within 0.13 meV per atom in nine of ten, but about one magnetic run in fifty ended in another state."}, "notes": ["A learned potential took the relaxation's first steps, and DFT finished it. No distortion of lower symmetry was looked for, except any that an order of spins or orbitals brings, so the crystal may be unstable against one.", "The hull is built from a list of measured and predicted phases of these elements, in the same method. Most of those were relaxed by a learned potential and then loosely by DFT, which in a few left the potential's cell as it was.", "In our tests the cohesive energies of 22 transition metals missed by 0.4 eV per atom on average, and a compound carries its elements' errors in proportion.", "The states at the Fermi level are averaged over about 0.1 eV.", "r²SCAN puts the magnetic metals Cr, Fe and Co too low in energy beside many of their compounds, so one that has been made can seem unstable, most of all where that element is among its competing phases. In our tests, the formation energies of CoSb, Co₂P, Zr₂Co, HfCo₂, FeGe, FeSi and Cr₃Si lay about 0.1 to 0.2 eV per atom above measured ones, but those of Pt's alloys with Cr or Fe (CrPt₃, FePt, FePt₃ and Fe₃Pt) lay about as far below.", "r²SCAN can give a metal moments that are too large, or that the real one lacks, and can choose the wrong order."], "caution": "Some of these results are doubtful; see the notes after them.", "structure": {"cell": {"a": 3.639, "b": 8.548, "c": 6.534}, "sites": [["Fe", "8f", 0, 0.1393, 0.06], ["Pd", "4c", 0, 0.4409, 0.25], ["P", "4c", 0, 0.7274, 0.25]], "relaxed_in": "r²SCAN", "before_relaxation": {"source": "a guess, made by putting other elements into another crystal's structure, and relaxing or resizing it with learned potentials", "space_group": "Cmcm", "cell": {"a": 3.598, "b": 8.403, "c": 6.71}, "sites": [["Fe", "8f", 0, 0.1439, 0.0571], ["Pd", "4c", 0, 0.4455, 0.25], ["P", "4c", 0, 0.7388, 0.25]]}}, "values": {"formation_energy_eV_per_atom": -0.255, "energy_above_hull_meV_per_atom": 91, "cohesive_energy_eV_per_atom": 4.46, "band_gap_eV": 0.0, "states_at_fermi_level_per_eV_per_atom": 0.34, "unenhanced_sommerfeld_coefficient_mJ_per_K2_per_mol_of_atoms": 0.8, "density_g_per_cm3": 8.14, "volume_Å3_per_atom": 12.7, "magnetic_order": "antiferromagnetic", "kind_of_order_is_decided_in_this_method": true, "net_moment_μB_per_formula_unit": 0.0, "dimensions_of_bonding": 3, "is_polar": false, "nearest_neighbours_Å": {"Fe–P": 2.32, "Pd–P": 2.45}, "neighbours": {"Fe": "3 P (1 at 2.32 and 2 at 2.33 Å), 4 Fe (1 at 2.48, 1 at 2.51 and 2 at 2.74 Å) and 5 Pd (2 at 2.78, 2 at 2.81 and 1 at 2.86 Å)", "Pd": "3 P (1 at 2.45 and 2 at 2.58 Å) and 10 Fe (4 at 2.78, 4 at 2.81 and 2 at 2.86 Å)", "P": "6 Fe (2 at 2.32 and 4 at 2.33 Å) and 3 Pd (1 at 2.45 and 2 at 2.58 Å)"}, "shortest_distances_of_other_pairs_Å": {"Pd–Pd": 3.42}, "lowest_mixture_of_other_formulas": [{"formula": "Fe3P", "space_group": "I-4", "share_of_atoms": 0.667, "formation_energy_eV_per_atom": -0.264, "structure_is_from": "the Materials Project"}, {"formula": "Pd3P", "space_group": "Pnma", "share_of_atoms": 0.333, "formation_energy_eV_per_atom": -0.509, "structure_is_from": "the Materials Project"}], "energy_above_that_mixture_meV_per_atom": 91}, "notes_on_the_results": {"notes": ["Through its 3 P, Fe shares edges with 3 Fe and 1 Pd, and corners with 9 Fe (Fe–P–Fe 103 to 142°) and 7 Pd. Through its 3 P, Pd shares edges with 2 Fe, and corners with 14 Fe and 6 Pd (Pd–P–Pd 90 to 135°).", "The formation energy is relative to ferromagnetic bcc Fe, fcc Pd (ferromagnetic in r²SCAN, unlike the real metal; the moments lower that metal by about 10 meV per Pd atom) and black P (measured enthalpies usually start from red P or else from white P, which lies higher).", "Another structure of this formula, one built by analogy with a form of Fe₂NiP, in space group I-4, lies 4 meV per atom below the crystal, which counts as a tie, and its volume is about 2% larger.", "The relaxed crystal is itself among the listed phases, one built by analogy with a form of Ni₂PdP.", "In its magnetic order, a distortion strains the crystal by up to 0.8% and shifts atoms by up to 0.05 Å, which is averaged out in the structure that is given."]}, "run_times": {"relaxation_and_ground_state": ["The learned potential PET-OMat, first guess at the structure, which DFT may not use (8 atoms): 6 s on 4 vCPUs (Intel Xeon).", "r²SCAN single point, 9 runs (8 atoms): from 11 s (120 k-points, spin-polarised) to 34 s (480 k-points, spin-polarised, light settings) on 4 vCPUs (AMD EPYC), summing to 3.4 min.", "r²SCAN single point, 21 runs (spin-polarised): from 7 s (8 atoms, 480 k-points, light settings) to 80 s (32 atoms, 240 k-points) on 16 vCPUs, summing to 6.9 min.", "r²SCAN relaxation, 8 runs (spin-polarised): from 15 s (8 atoms, 400 k-points, 4 steps) to 42 s (16 atoms, 192 k-points, 10 steps) on 16 vCPUs (AMD EPYC), summing to 3.5 min.", "r²SCAN single point with band energies (16 atoms, 480 k-points, bands at 320 k-points, spin-polarised): 57 s on 16 vCPUs (AMD EPYC).", "Together these used 3.3 vCPU-hours."]}}